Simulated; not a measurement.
{"formula": "PbCrO4", "space_group": "P2_1/c", "property": "Bader charges", "method": {"name": "r²SCAN, with Bader's analysis of the density", "program": "our DFT code", "known_error": "In our tests on over 100 crystals, our DFT code's and VASP's mean charges of an element differed by 0.01 e in the median, and by about 0.3 e at most, in perchlorates, where our DFT code's match a calculation with all the electrons."}, "notes": ["Sites are numbered by element in the order of the structure's list, and are given only where an element's atoms differ by 0.05 e or more.", "A Bader charge is not an oxidation state: in a salt it's usually smaller, and in an alloy it also counts how the atoms share the space.", "Our own script averages the atoms' charges, and gives any maximum of the density on a bond between two like atoms of a non-metal or metalloid to those atoms.", "The values leave out spin–orbit coupling.", "The remaining notes are on the crystal's structure and ground state.", "The gap in r²SCAN is typically 20 to 30% too narrow, by our tests."], "values": {"mean_charges_e": {"Pb": 1.6, "Cr": 2.18, "O": -0.94}, "charges_of_unlike_sites_e": {"O1": -0.95, "O2": -0.94, "O3": -0.97, "O4": -0.91}, "mean_basin_volumes_Å3": {"Pb": 20.1, "Cr": 7.2, "O": 15.2}}, "structure": {"cell": {"a": 6.804, "b": 7.437, "c": 8.741, "beta": 127.17}, "sites": [["Pb", "4e", 0.1803, 0.1406, 0.2825], ["Cr", "4e", 0.3206, 0.6649, 0.2013], ["O", "4e", 0.1436, 0.6556, 0.6268], ["O", "4e", 0.1937, 0.509, 0.2486], ["O", "4e", 0.3472, 0.5995, 0.0333], ["O", "4e", 0.3983, 0.2114, 0.1125]], "relaxed_in": "r²SCAN", "starting_structure": "a measured one from the Crystallography Open Database"}, "ground_state": {"method": "r²SCAN", "program": "our DFT code", "energy_above_hull_meV_per_atom": 0, "magnetic_order": "none"}, "run_times": {"this_property": ["Our DFT code, r²SCAN single point with Bader charges (24 atoms, 120 k-points): 16 s on 16 vCPUs (AMD EPYC)."]}}